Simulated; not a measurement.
{"formula": "NbTe2", "space_group": "P-3m1", "property": "orbital make-up of the electronic states", "method": {"name": "r²SCAN+rVV10, with Löwdin's projections of the states", "program": "our DFT code", "known_error": "In our tests on 61 crystals, our DFT code and VASP agreed within 0.05 eV on a centre and 1 point on a share nine times in ten, but another choice of orbitals often changes a share by 10 to 60% of itself, and typically moves a centre by 0.1 eV, or by 0.3 for an early metal's d and 0.7 for a metal's p."}, "notes": ["Our DFT code projects the states on free atoms' orbitals, made orthogonal by Löwdin's method, and our own script averages over energy, so counts and shares are approximate.", "A shell's centre is the mean energy of the middle 80% of its filled states, over all its element's atoms, and its marks are the means around their 10% and 90% points. Its count includes its share of the bonds, so a formally empty shell has one too.", "Energies are from the Fermi level, and states are counted down to −17 eV. A shell may have gaps between its marks, so its centre is a mean and needn't be a level. Weight in a distant band can pull a mark far out, and the centre too.", "Densities of states are of both spins, and are converged to about 5%, except beside narrow peaks and in dips. Those at the Fermi level are averaged over about 0.1 eV, so beside a steep edge they take in its tail.", "The rest of the states lies in shells that aren't named, such as most elements' outer s, or in no orbital, as between the atoms. Most metals' empty p shells aren't projected on, so their neighbours' counts and shares take in part of that weight.", "These states are calculated without spin–orbit coupling, which would split Te 5p.", "The remaining notes are on the crystal's structure and ground state.", "A real form can lie above another if it is made at high pressure or temperature. DFT can also misrank two forms, as r²SCAN puts rutile above anatase, and hcp Co above bcc."], "caution": "The crystal's structure or ground state is in some doubt; see the notes after the results.", "structure": {"cell": {"a": 3.696, "c": 6.896}, "sites": [["Nb", "1a", 0, 0, 0], ["Te", "2d", "1/3", "2/3", 0.263]], "relaxed_in": "r²SCAN+rVV10", "starting_structure": "a calculated one from the Materials Project"}, "values": {"filled_shells": {"Nb 4d": {"electrons_per_atom": 4.3, "centre_eV": -2.65, "lower_mark_eV": null, "upper_mark_eV": -0.4}, "Te 5s": {"electrons_per_atom": 1.8, "centre_eV": -11.5, "lower_mark_eV": -12.3, "upper_mark_eV": -7.7}, "Te 5p": {"electrons_per_atom": 4.2, "centre_eV": -3.18, "lower_mark_eV": -5.0, "upper_mark_eV": -1.2}}, "states_at_the_fermi_level_per_eV_per_atom": 0.57, "mean_states_per_eV_per_atom_in_ranges_from_the_fermi_level": {"−1.5 to 0 eV": 0.51, "−0.3 to 0 eV": 0.64, "0 to 0.3 eV": 0.59, "0 to 1.5 eV": 0.7}, "shares_at_the_fermi_level_percent": {"Nb 4d": 68, "Te 5p": 28, "Te 5s": 1, "the rest": 3}, "states_at_the_fermi_level_per_eV_per_atom_of_its_element": {"Nb 4d": 1.16, "Te 5s": 0.013, "Te 5p": 0.24}}, "ground_state": {"method": "r²SCAN+rVV10", "program": "our DFT code", "energy_above_hull_meV_per_atom": 33, "magnetic_order": "antiferromagnetic", "kind_of_order_is_decided_in_this_method": false}, "notes_on_the_results": {"notes": ["Part of Nb 4d lies far down, among the s bands, which pull its lower mark down to −7.0 eV, so that isn't given as a value.", "Within 1.5 eV of the Fermi level the density of states, per eV and atom and averaged over about 0.1 eV, is highest (1.40) at +1.30 eV. Within 1.5 eV of the Fermi level it is lowest (0.23) at +0.65 eV.", "The remaining notes are on the crystal's structure and ground state.", "The crystal lies 33 meV per atom above another structure of this formula, a measured one (COD 2310357) in space group C2/m.", "The magnetic order is undecided, since the lowest states are too close to rank with confidence. Only some starts reach its moments, and DFT often gives such a metal moments that the real one lacks, so this one's may not be real."]}, "run_times": {"this_property": ["Our DFT code, r²SCAN+rVV10 single point with density of states, 3 runs (6 atoms, 2,000-point k-mesh for the density of states, spin-polarised): from 21 s (363 k-points) to 30 s (1,156 k-points) on 16 vCPUs, summing to 75 s."]}}